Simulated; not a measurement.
{"molecule": "ScO(OH)", "what": "How hydroxooxoscandium ionises, takes up an electron and breaks into ions, in the gas", "formula": "HO2Sc", "ligands": {"OH": "hydroxo"}, "about": "Each species is calculated as one molecule in vacuum, in its lowest form found. Molecules are chosen to fill series, and some have never been made.", "series": ["The ions of MO(OH), in the gas", "The ions of Sc(O)X, in the gas", "Ions by the loss of O from MO(OH), in the gas", "Ions by the loss of O from Sc(O)X, in the gas", "Ions by the loss of OH from MO(OH), in the gas", "Ions by the loss of X from Sc(O)X, in the gas"], "method": {"program": "PySCF 2.15.1, with density fitting. Our own code converges most of its orbitals, by direct minimisation, moves the atoms, and does some of its sums in a faster order.", "structures": "Relaxed in ωB97X-D3(BJ) and def2-TZVP (def2-SVP on C and H past 12 atoms), with core potentials beyond Kr, and with diffuse s and p functions for an anion. Differences of its forces gave the harmonic vibrations. Hirshfeld's charges and spins rest on spherical, spin-restricted Hartree–Fock atoms in their ground configurations, with fractional fillings.", "search": "A neutral's shapes, conformers and spins were searched with the learned potential OrbMol-v2, and then with DFT. Each ion was relaxed in its likely spins, first in def2-SVP, from the neutral's structure, from forms that the potential proposed and, with up to 8 atoms, from stretched and bent ones. It's the lowest form that any start reached, even if its bonds changed. Other isomers weren't searched for, and may lie lower.", "energies": "Differences of single points on those structures, with all electrons and scalar relativity (X2C), in x2c-TZVPPall with diffuse s, p and d functions (on H, x2c-TZVPall with a diffuse s). Each electronic state is the lowest found in ωB97X-D3(BJ), and the other methods start from it. Open shells are unrestricted, and so is a singlet where that was found to lower it. The main method is ωB97M-V, whose VV10 term is added after convergence, and B2GP-PLYP is a double hybrid. Each species has the spin that is lowest in ωB97M-V, unless all three other functionals put another lower. PBE0, and r²SCAN more so, tend to spread a hole or an extra electron too widely, which makes such ions too stable. An anion counts only if it holds its electron, in ωB97M-V and at its own structure, since the energy of one that doesn't depends on the basis.", "CCSD(T)": "On BHandHLYP's determinant of the same state, in x2c-QZVPPall with diffuse s to f functions (on H, x2c-TZVPPall with diffuse s and p). The empty orbitals are cut to the natural ones with fillings over about 10⁻⁴, and MP2 adds the rest. The valence is correlated, with the outer core of groups 1 to 12 and the filled d shell of groups 13 and 14. It isn't extrapolated to a complete basis.", "shared_terms": "Every method's value includes the same spin–orbit shift, from two-component X2C with Boettger's screening, in a split-valence basis, with 30% exact and 70% non-collinear Slater exchange, whose spin part is scaled where a transition metal's spin would otherwise change. In tests that scaling itself lowered a state by up to 0.14 eV (2% of an ionisation energy), and which states had it isn't recorded. The shift can also miss much of a degenerate level's lowering, which matters most in small radicals of heavy metals. Adiabatic values and thresholds are for 0 K, with the same unscaled zero-point energies. Vertical ones have none. An affinity is positive where the anion lies below the neutral.", "neutrals_whose_search_was_refined_in_PBE0-D3(BJ)_in_dft": ["OH"]}, "checks_against_measurements": ["On 24 measured vertical ionisation energies of transition metals' compounds (d⁰ and d¹⁰ halides and oxides, metallocenes and two carbonyls), ωB97M-V is off by a mean of 0.22 eV (2.3%), which passes the limit of 5% that was set beforehand, as do its trends. It had no case like this one, so this counts as unchecked.", "On 23 measured adiabatic ionisation energies of transition metals' compounds (small oxides, carbonyls, Cp compounds and three monofluorides), ωB97M-V is off by a mean of 0.22 eV (2.9%), which passes the limit of 5% that was set beforehand, as do its trends. It had no case like this one, so this counts as unchecked.", "On 36 measured adiabatic electron affinities of transition metals' compounds (mostly oxides and carbonyls, with only two halides), ωB97M-V is off by a mean of 0.20 eV (9.8%), which passes the limit of 12% that was set beforehand, as do its trends. It had no case like this one, so this counts as unchecked.", "On 14 measured vertical detachment energies (two thirds of them of metal halides' closed-shell anions), ωB97M-V is off by a mean of 0.13 eV (2.7%), but that is too few to judge. It gave no value for 1 more. Its mean signed error is -2.0%, and its largest is 0.22 eV. Its differences between related molecules are 17% off, and 5 of the 5 that are clearly not zero have the right sign. The other methods' mean errors are PBE0-D3(BJ) 11.1% on 14, r²SCAN-D4 15.0% on 14, B2GP-PLYP-D3(BJ) 5.4% on 14, CCSD(T) 1.2% on 14.", "On 16 measured thresholds of dissociative ionisation (of halomethanes, three hydrides and three carbonyls), ωB97M-V is off by a mean of 0.25 eV (2.1%), which passes the limit of 3% that was set beforehand, as do its trends. It had no case like this one, so this counts as unchecked.", "Vertical affinities and the other thresholds have no check of their own."], "check_of_the_search": "120 of these molecules, of up to 25 atoms, were drawn at random and calculated again from other starts, with twice the search. Of 63 main-group ones, 59 kept their ionisation energies and adiabatic affinity within 0.05 eV (about 0.5% of an ionisation energy), and in 1 a value changed by over 0.2 eV or only one search found the ion. Of 57 with a transition metal, 54 kept their ionisation energies and adiabatic affinity within 0.05 eV (about 0.5% of an ionisation energy), and in none a value changed by over 0.2 eV or only one search found the ion.", "check_in_a_second_code": "Psi4 1.11 repeated ωB97M-V's single points for 56 small molecules drawn at random, from its own first guess and with no search for the electronic state. Of 99 adiabatic ionisation energies and affinities, 88 agree within 0.02 eV (about 0.2% of an ionisation energy, or 1% of an affinity), and 9 differ by over 0.1 eV. In 8 of those Psi4's total energies are the higher, as they would be if it stopped in a higher state. The median difference is 0.3 meV. ", "doubts": ["Some of these results are doubtful; see the notes after them."], "ionisation": {"vertical_ionisation_energy": {"eV": {"ωB97M-V": 9.5, "PBE0-D3(BJ)": 9.42, "r²SCAN-D4": 9.35, "B2GP-PLYP-D3(BJ)": 9.72, "CCSD(T)": 9.67}, "agreement": "They agree on its sign, and span 0.37 eV (4% of ωB97M-V's).", "of_which_eV": {"spin–orbit": 0.0}}, "adiabatic_ionisation_energy": {"eV": {"ωB97M-V": 8.73, "PBE0-D3(BJ)": 8.67, "r²SCAN-D4": 8.67, "B2GP-PLYP-D3(BJ)": 8.94, "CCSD(T)": 8.9}, "agreement": "They agree on its sign, and span 0.27 eV (3% of ωB97M-V's).", "of_which_eV": {"zero-point": -0.01, "spin–orbit": 0.0}}, "the_ion's_relaxation_from_the_neutral's_structure_in_ωB97M-V_eV": -0.76, "the_orbital_that_is_emptied_in_ωB97M-V": {"percent_on": {"O 2p": 84, "Sc 3d": 6, "beyond the free atoms' filled and partly filled shells": 6}, "rms_radius_Å": 1.2, "without_that_electron_it_is_a": "doublet"}}, "attachment": {"vertical_electron_affinity": {"eV": {"ωB97M-V": 0.78, "PBE0-D3(BJ)": 0.94, "r²SCAN-D4": 0.87, "B2GP-PLYP-D3(BJ)": 0.89, "CCSD(T)": 0.95}, "agreement": "They agree on its sign, and span 0.17 eV (22% of ωB97M-V's).", "of_which_eV": {"spin–orbit": 0.0}}, "adiabatic_electron_affinity": {"eV": {"ωB97M-V": 0.88, "PBE0-D3(BJ)": 1.04, "r²SCAN-D4": 1.0, "B2GP-PLYP-D3(BJ)": 1.02, "CCSD(T)": 1.07}, "agreement": "They agree on its sign, and span 0.19 eV (22% of ωB97M-V's).", "of_which_eV": {"zero-point": 0.02, "spin–orbit": 0.0}}, "anion's_vertical_detachment_energy": {"eV": {"ωB97M-V": 0.95, "PBE0-D3(BJ)": 1.1, "r²SCAN-D4": 1.02, "B2GP-PLYP-D3(BJ)": 1.05, "CCSD(T)": 1.11}, "agreement": "They agree on its sign, and span 0.16 eV (17% of ωB97M-V's).", "of_which_eV": {"spin–orbit": 0.0}}, "the_ion's_relaxation_from_the_neutral's_structure_in_ωB97M-V_eV": -0.09, "the_extra_electron's_orbital_in_the_relaxed_anion_in_ωB97M-V": {"percent_on": {"Sc 4s": 59, "Sc 3d": 8, "beyond the free atoms' filled and partly filled shells": 30}, "rms_radius_Å": 2.6, "without_that_electron_it_is_a": "singlet"}}, "breaking": {"a_threshold_is": "The least energy that an electron has to bring, for two parts at rest in their lowest forms. An ion can appear later than that, since no barrier or rate of breaking is calculated, and attachment happens only at the molecule's resonances, which aren't calculated either. A negative threshold means that the step gives out energy. To break a bond into neutrals or an ion pair, an electron usually has to excite the molecule first, which can take several eV more than the energy given. Only the breaks that are listed were calculated, and another, such as one within a ligand or the loss of H2 or HX, may need less.", "breaks": [{"parts": [{"species": "Sc(OH)", "name": "hydroxoscandium", "spins": {"Sc(OH)": "singlet", "Sc(OH)⁺": "doublet", "Sc(OH)⁻": "doublet"}, "in_ωB97M-V_eV": {"adiabatic ionisation energy": 6.17, "adiabatic electron affinity": 0.48}}, {"species": "O", "name": "oxygen atom", "spins": {"O": "triplet", "O⁺": "quartet", "O⁻": "doublet"}, "in_ωB97M-V_eV": {"adiabatic ionisation energy": 13.79, "adiabatic electron affinity": 1.47}}], "thresholds": [{"bond dissociation energy at 0 K": "ScO(OH) → Sc(OH) + O", "eV": {"ωB97M-V": 6.54, "PBE0-D3(BJ)": 6.61, "r²SCAN-D4": 6.96, "B2GP-PLYP-D3(BJ)": 6.71, "CCSD(T)": 6.55}, "agreement": "They agree on its sign, and span 0.42 eV (6% of ωB97M-V's).", "of_which_eV": {"zero-point": -0.09, "spin–orbit": 0.0}}, {"dissociative ionisation": "e⁻ + ScO(OH) → Sc(OH)⁺ + O + 2 e⁻", "eV": {"ωB97M-V": 12.7, "PBE0-D3(BJ)": 12.71, "r²SCAN-D4": 13.08, "B2GP-PLYP-D3(BJ)": 13.0, "CCSD(T)": 13.11}, "agreement": "They agree on its sign, and span 0.41 eV (3% of ωB97M-V's).", "of_which_eV": {"zero-point": -0.07, "spin–orbit": 0.0}, "dissociation_energy_of_ScO(OH)⁺_into_these_in_ωB97M-V_eV": 3.98}, {"dissociative ionisation": "e⁻ + ScO(OH) → Sc(OH) + O⁺ + 2 e⁻", "eV": {"ωB97M-V": 20.32, "PBE0-D3(BJ)": 20.44, "r²SCAN-D4": 20.64, "B2GP-PLYP-D3(BJ)": 20.36, "CCSD(T)": 20.05}, "agreement": "They agree on its sign, and span 0.59 eV (3% of ωB97M-V's).", "of_which_eV": {"zero-point": -0.09, "spin–orbit": 0.0}, "dissociation_energy_of_ScO(OH)⁺_into_these_in_ωB97M-V_eV": 11.6}, {"dissociative attachment": "e⁻ + ScO(OH) → Sc(OH)⁻ + O", "eV": {"ωB97M-V": 6.06, "PBE0-D3(BJ)": 6.03, "r²SCAN-D4": 6.43, "B2GP-PLYP-D3(BJ)": 6.29, "CCSD(T)": 6.16}, "agreement": "They agree on its sign, and span 0.40 eV (7% of ωB97M-V's).", "of_which_eV": {"zero-point": -0.13, "spin–orbit": 0.0}, "dissociation_energy_of_ScO(OH)⁻_into_these_in_ωB97M-V_eV": 6.94}, {"dissociative attachment": "e⁻ + ScO(OH) → Sc(OH) + O⁻", "eV": {"ωB97M-V": 5.07, "PBE0-D3(BJ)": 5.25, "r²SCAN-D4": 5.47, "B2GP-PLYP-D3(BJ)": 5.34, "CCSD(T)": 5.16}, "agreement": "They agree on its sign, and span 0.40 eV (8% of ωB97M-V's).", "of_which_eV": {"zero-point": -0.09, "spin–orbit": 0.0}, "dissociation_energy_of_ScO(OH)⁻_into_these_in_ωB97M-V_eV": 5.95}, {"ion pair": "e⁻ + ScO(OH) → Sc(OH)⁺ + O⁻ + e⁻", "eV": {"ωB97M-V": 11.23, "PBE0-D3(BJ)": 11.34, "r²SCAN-D4": 11.59, "B2GP-PLYP-D3(BJ)": 11.63, "CCSD(T)": 11.72}, "agreement": "They agree on its sign, and span 0.49 eV (4% of ωB97M-V's).", "of_which_eV": {"zero-point": -0.07, "spin–orbit": 0.0}}]}, {"parts": [{"species": "ScO", "name": "scandium monoxide", "spins": {"ScO": "doublet"}, "notes": ["Its ions weren't calculated here."]}, {"species": "OH", "name": "hydroxyl radical", "spins": {"OH": "doublet", "OH⁺": "triplet", "OH⁻": "singlet"}, "in_ωB97M-V_eV": {"adiabatic ionisation energy": 12.98, "adiabatic electron affinity": 1.7}}], "thresholds": [{"bond dissociation energy at 0 K": "ScO(OH) → ScO + OH", "eV": {"ωB97M-V": 4.79, "PBE0-D3(BJ)": 4.59, "r²SCAN-D4": 4.72, "B2GP-PLYP-D3(BJ)": 4.67, "CCSD(T)": 4.77}, "agreement": "They agree on its sign, and span 0.20 eV (4% of ωB97M-V's).", "of_which_eV": {"zero-point": -0.12, "spin–orbit": 0.0}}, {"dissociative ionisation": "e⁻ + ScO(OH) → ScO + OH⁺ + 2 e⁻", "eV": {"ωB97M-V": 17.76, "PBE0-D3(BJ)": 17.55, "r²SCAN-D4": 17.72, "B2GP-PLYP-D3(BJ)": 17.6, "CCSD(T)": 17.7}, "agreement": "They agree on its sign, and span 0.21 eV (1% of ωB97M-V's).", "of_which_eV": {"zero-point": -0.16, "spin–orbit": 0.0}, "dissociation_energy_of_ScO(OH)⁺_into_these_in_ωB97M-V_eV": 9.04}, {"dissociative attachment": "e⁻ + ScO(OH) → ScO + OH⁻", "eV": {"ωB97M-V": 3.08, "PBE0-D3(BJ)": 3.01, "r²SCAN-D4": 3.11, "B2GP-PLYP-D3(BJ)": 2.94, "CCSD(T)": 2.99}, "agreement": "They agree on its sign, and span 0.17 eV (6% of ωB97M-V's).", "of_which_eV": {"zero-point": -0.12, "spin–orbit": 0.0}, "dissociation_energy_of_ScO(OH)⁻_into_these_in_ωB97M-V_eV": 3.97}]}], "notes": ["Some or all of the channels that give an ion of ScO are missing here, and they may need much less than those given."]}, "structures": [{"species": "ScO(OH)", "spin": "singlet", "starts_relaxed": {"by the learned potential": 24, "by DFT": 5}, "in_ωB97X-D3(BJ)": {"parts": [{"part": "Sc", "count": 1, "Hirshfeld_charge_e": 0.91}, {"part": "O", "count": 1, "distances_Å": {"Sc–O": 1.679}, "Hirshfeld_charge_e": -0.59}, {"part": "OH", "count": 1, "distances_Å": {"Sc–O": 1.927}, "Hirshfeld_charge_e": -0.32}], "angles_degrees": {"O–Sc–O": [126]}, "zero_point_energy_eV": 0.416, "harmonic_wavenumbers_cm⁻¹": "174 432 475 667 987 3979", "atoms_Å": "Sc 0.000 0.000 0.000; O -1.451 -0.001 -0.845; O 1.199 -1.496 0.194; H 1.371 -2.411 -0.017"}}, {"species": "ScO(OH)⁺", "spin": "doublet", "⟨S²⟩_in_ωB97M-V": 0.76, "starts_relaxed": {"by the learned potential": 20, "by DFT": 6}, "in_ωB97X-D3(BJ)": {"parts": [{"part": "Sc", "count": 1, "Hirshfeld_charge_e": 1.3, "Hirshfeld_spin": 0.03}, {"part": "O", "count": 1, "distances_Å": {"Sc–O": 1.862}, "Hirshfeld_charge_e": -0.19, "Hirshfeld_spin": 0.94}, {"part": "OH", "count": 1, "distances_Å": {"Sc–O": 1.774}, "Hirshfeld_charge_e": -0.11, "Hirshfeld_spin": 0.03}], "angles_degrees": {"O–Sc–O": [110]}, "zero_point_energy_eV": 0.402, "harmonic_wavenumbers_cm⁻¹": "154 395 456 732 862 3889", "atoms_Å": "Sc 0.000 0.000 0.000; O -0.750 0.412 -1.654; O 1.173 -1.317 -0.193; H 1.781 -2.027 -0.422"}}, {"species": "ScO(OH)⁻", "spin": "doublet", "⟨S²⟩_in_ωB97M-V": 0.75, "starts_relaxed": {"by the learned potential": 20, "by DFT": 6}, "in_ωB97X-D3(BJ)": {"parts": [{"part": "Sc", "count": 1, "Hirshfeld_charge_e": 0.05, "Hirshfeld_spin": 0.98}, {"part": "O", "count": 1, "distances_Å": {"Sc–O": 1.716}, "Hirshfeld_charge_e": -0.67, "Hirshfeld_spin": 0.0}, {"part": "OH", "count": 1, "distances_Å": {"Sc–O": 1.984}, "Hirshfeld_charge_e": -0.38, "Hirshfeld_spin": 0.01}], "angles_degrees": {"O–Sc–O": [118]}, "zero_point_energy_eV": 0.398, "harmonic_wavenumbers_cm⁻¹": "176 395 410 575 908 3950", "atoms_Å": "Sc 0.000 0.000 0.000; O -1.433 -0.227 -0.917; O 1.223 -1.550 0.193; H 1.132 -2.435 -0.157"}}], "notes_on_the_results": {"doubts": ["ωB97M-V is 0.48 eV from CCSD(T) for e⁻ + ScO(OH) → Sc(OH)⁺ + O⁻ + e⁻ (and over 0.35 eV for 1 more threshold), so the main value is unsure.", "CCSD(T) is unsure, since its triples move it by 0.62 eV for e⁻ + ScO(OH) → Sc(OH)⁺ + O + 2 e⁻.", "In ωB97M-V, Sc(OH) is a mixture of spins (⟨S²⟩ is 0.17, against 0.00 for a pure singlet), and no energy is corrected for that."]}, "run_times": ["search over shapes, conformers and spins, with the learned potential OrbMol-v2, 3 runs (2 to 4 atoms): 10 to 13 s each on 4 vCPUs (AMD EPYC, Intel Xeon).", "ωB97X-D3(BJ) relaxations of a neutral species, with its vibrations, and its single points in four functionals and with spin–orbit coupling, and its ions at that structure, its Hartree–Fock orbitals and its dipole in small fields, in PySCF, 4 runs (1 to 4 atoms): 21 to 256 s each on 4 vCPUs (AMD EPYC, Intel Xeon).", "CCSD(T) in a quadruple-zeta basis, in PySCF, 3 runs (4 atoms): 79 to 167 s each on 8 vCPUs (AMD EPYC).", "search over the ions' shapes, conformers and spins, with the learned potential OrbMol-v2, 2 runs (3 to 4 atoms): 21 to 23 s each on 4 vCPUs (AMD EPYC).", "ωB97X-D3(BJ) relaxations of a cation, with its vibrations, and its single points in four functionals and with spin–orbit coupling, in PySCF, 4 runs (1 to 4 atoms): 7 to 193 s each on 4 vCPUs (AMD EPYC).", "ωB97X-D3(BJ) relaxations of an anion, with its vibrations, and its single points in four functionals and with spin–orbit coupling, in PySCF, 4 runs (1 to 4 atoms): 10 to 371 s each on 4 vCPUs (AMD EPYC).", "CCSD(T) in a quadruple-zeta basis, in PySCF, 10 runs (1 to 3 atoms): 5 to 165 s each on 4 vCPUs (AMD EPYC).", "ωB97X-D3(BJ) relaxations of a neutral species, with its vibrations, and its single points in four functionals and with spin–orbit coupling, in PySCF (2 atoms): 38 s on 4 vCPUs (Intel Xeon)."]}